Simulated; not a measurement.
{"formula": "Ca2Ag5Al4", "space_group": "Fmmm", "property": "electric field gradients and quadrupole couplings", "method": {"name": "r²SCAN", "program": "dft", "known_error": "In our tests on 74 crystals, 83 quadrupole couplings of various elements lay typically 10% from the measured ones, and within 25% four times in five, though small ones can be far off."}, "notes": ["The gradients are for atoms at rest. Vzz is the tensor's principal value of largest size. A coupling is the size of eQVzz/h, for the isotope's tabulated quadrupole moment Q (Stone, IAEA, INDC(NDS)-0833, 2021). A site's number counts its element's sites in the structure's order."], "caution": "Some of these results are doubtful; see the notes after them.", "values": {"sites": {"Ca": {"Vzz_1e21_V_per_m2": 1.84, "asymmetry": 0.02, "isotope": "43Ca", "quadrupole_coupling_size_MHz": 1.82, "highest_NQR_line_MHz": 0.39}, "Ag1": {"Vzz_1e21_V_per_m2": 5.57, "asymmetry": 0.24}, "Ag2": {"Vzz_1e21_V_per_m2": -6.73, "asymmetry": 0.73}, "Ag3": {"Vzz_1e21_V_per_m2": 7.19, "asymmetry": 0.11}, "Al": {"Vzz_1e21_V_per_m2": -2.33, "asymmetry": 0.26, "Vzz_axis": "at 15° to its shortest bond (to Ag)", "isotope": "27Al", "quadrupole_coupling_size_MHz": 8.28, "highest_NQR_line_MHz": 2.45}}}, "structure": {"cell": {"a": 5.785, "b": 9.635, "c": 16.382}, "sites": [["Ca", "8i", 0, 0, 0.3562], ["Ag", "4a", 0, 0, 0], ["Ag", "8e", 0.25, 0.25, 0], ["Ag", "8f", 0.25, 0.25, 0.25], ["Al", "16m", 0, 0.1525, 0.13]], "relaxed_in": "r²SCAN", "starting_structure": "a calculated one from the Alexandria database"}, "ground_state": {"method": "r²SCAN", "program": "dft", "energy_above_hull_meV_per_atom": 89, "magnetic_order": "none"}, "notes_on_the_results": {"notes": ["By Löwdin's projections, Al's p orbital along the axis of Vzz holds 1.00 electrons, and the two across it 0.84 each on average. These counts move charge from anions to cations, so they compare only between sites with like neighbours, and to about 0.03 electron. In our tests an imbalance of under 0.2 electron followed the gradient poorly.", "At Ca, Ag1, Ag2 and Ag3, a coarser mesh of k-points may change the gradient by up to a quarter, or by 0.04 × 10²¹ V/m² where it is small."]}, "run_times": {"this_property": ["r²SCAN single point with electric field gradients (11 atoms, 864 k-points): 25 s on 16 vCPUs (Intel Xeon).", "r²SCAN single point with electric field gradients (11 atoms, 405 k-points): 54 s on 4 vCPUs (Intel Xeon).", "r²SCAN single point (11 atoms, 405 k-points): 59 s on 4 vCPUs (Intel Xeon).", "Together these used 14 vCPU-minutes."]}}